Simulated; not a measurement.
{"formula": "Ca3Gd4O9", "space_group": "R3", "property": "band gap and magnetic moments under pressure", "method": {"name": "r²SCAN, from cells of slightly less and more volume with the shape and atoms relaxed, at 0 K", "program": "dft", "known_error": "In our tests of r²SCAN on nine mostly stiff crystals without moments, the gap's dE/d ln V was on average 1.0 eV from the measured one and its dE/dP 7 meV per GPa, though a soft crystal's error per GPa can be many times that, and those tests say nothing of a magnet's slopes."}, "notes": ["The remaining notes are on the crystal's structure and ground state.", "The gap in r²SCAN is typically 20 to 30% too narrow, by our tests.", "r²SCAN can choose the wrong magnetic order, or give one to a crystal that really has none."], "caution": "The crystal's structure or ground state is in some doubt; see the notes after the results.", "values": {"gap_slope_with_pressure_meV_per_GPa": 18.1, "gap_slope_with_log_volume_eV": -2.13, "least_direct_gap_slope_with_log_volume_eV": -2.13, "log_moment_slope_with_log_volume": 0.02, "hydrostatic_bulk_modulus_GPa": 118}, "structure": {"cell": {"a": 5.839, "c": 25.449}, "sites": [["Ca", "3a", 0, 0, 0], ["Ca", "3a", 0, 0, 0.1812], ["Ca", "3a", 0, 0, 0.5652], ["Gd", "3a", 0, 0, 0.3083], ["Gd", "3a", 0, 0, 0.4352], ["Gd", "3a", 0, 0, 0.7425], ["Gd", "3a", 0, 0, 0.8732], ["O", "9b", 0.023, 0.6506, 0.0372], ["O", "9b", 0.0411, 0.3372, 0.9236], ["O", "9b", 0.0436, 0.7079, 0.485]], "relaxed_in": "r²SCAN", "starting_structure": "a guess, made by putting other elements into a known structure and scaling its cell"}, "ground_state": {"method": "r²SCAN", "program": "dft", "energy_above_hull_meV_per_atom": 143, "band_gap_eV": 3.89, "magnetic_order": "antiferromagnetic", "kind_of_order_is_decided_in_this_method": false}, "notes_on_the_results": {"notes": ["With 2% less and more volume (steps of 0.02 in ln V), and the shape and atoms relaxed, in the same magnetic order, the pressure changes by +2.45 and −2.26 GPa, which is a bulk modulus of 118 GPa. Each 1% of volume changes a by 0.33% and c by 0.33%.", "The r²SCAN gap changes by +41 meV when squeezed and by −44 meV when stretched, so dE/d ln V is −2.13 eV and dE/dP is 18.1 meV per GPa.", "The gap stays direct, so the least direct gap has nearly the same slope.", "The integral of the spin density's size, which is 1.77 μB per atom, changes by −0.05% when squeezed and by +0.05% when stretched, so d ln m/d ln V is 0.02.", "The remaining notes are on the crystal's structure and ground state.", "The crystal's relaxation moved far from the starting structure.", "The magnetic order is undecided, since the lowest states are too close to rank with confidence.", "The gap depends on the order: in r²SCAN and on the same k-points, another state, with a net moment of 14.0 μB per formula unit, has a gap that is 0.17 eV narrower."]}, "run_times": {"this_property": ["r²SCAN relaxation in a fixed cell, 5 runs (32 atoms, 98 k-points, spin-polarised): from 48 s (1 step) to 90 s (5 steps) on 16 vCPUs (AMD EPYC), summing to 5.8 min.", "r²SCAN single point with band energies, 3 runs (32 atoms, 98 k-points, bands at 19 k-points, spin-polarised): 44 to 50 s each on 16 vCPUs (AMD EPYC), summing to 2.4 min.", "Together these used 2.2 vCPU-hours."]}}